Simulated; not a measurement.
{"formula": "CePd6Bi", "space_group": "P4/mmm", "property": "optical response and colour of a metal", "method": {"name": "r²SCAN", "program": "dft", "known_error": "In our tests on 21 metals, its reflectance near 633 nm missed the measured one by 4 percentage points in the median, but by 19 to 28 in copper, TiN and AuAl₂, and in an earlier test by 38 in VN."}, "notes": ["The spectrum is that of independent particles, without local fields or spin–orbit coupling. The free electrons' damping isn't calculated, but taken as 0.1 eV. The transitions between bands are smeared by 0.1 eV, and their lifetimes, which would smooth peaks and dips, are left out.", "A reflectance is a flat surface's at normal incidence, and the colour is that of its mirror reflection in daylight. They and ε are means over polarisations. The film is free-standing and has that mean ε, and the sunlight is AM1.5G. The sphere is far smaller than the wavelength, and a value for a range is a mean over photon energy. The dip is the lowest clear local minimum from 390 to 750 nm, and its place is only rough.", "Correlation, which makes the electrons of a narrow f band heavier, is left out, so the real plasma energies are probably lower. r²SCAN misplaces the f levels of Ce, so the transitions from or to them are unreliable.", "The lowest plasmon is taken as the first energy at which ε₁ rises through zero with an ε₂ under 2, or under 5 if that zero is sharp. The strongest peak of energy loss can lie far higher. Over 8 eV ε₁ often grazes zero, so the plasmon can be many eV wide, and another zero could have counted. Its energy hasn't been tested against measurement.", "The remaining notes are on the crystal's structure and ground state.", "r²SCAN leaves the 4f electron of trivalent Ce at the Fermi level, which can make an insulator a metal. A partly filled 4f shell has several states in r²SCAN, and a calculation can end in one that is up to 0.1 eV per atom above the lowest."], "caution": "The crystal's structure or ground state is in some doubt; see the notes after the results.", "values": {"unscreened_plasma_energy_of_free_electrons_eV": 3.02, "least_unscreened_plasma_energy_over_polarisations_eV": 1.94, "polarisation_of_plasmon_and_onset": "across c", "lowest_plasmon_eV": 21.34, "interband_onset_eV": null, "reflectance_percent": {"450 nm": 54, "550 nm": 52, "633 nm": 50, "650 nm": 50}, "permittivity_at_633_nm": {"ε1": 6.7, "ε2": 20}, "dip_in_reflectance": {"wavelength_nm": 700, "reflectance_percent": 49}, "interband_ε2": {"0.5 eV": 55, "0.75 eV": 55, "1 eV": 41, "1.25 eV": 29, "1.5 eV": 22, "2 eV": 20, "3 eV": 19, "5 eV": 9.1}, "colour_CIELAB": {"L*": 77, "a*": -1, "b*": -2, "C*": 2}, "sunlight_absorbed_by_an_opaque_piece_percent": 44, "daylight_through_a_10_nm_film_percent": 20, "width_of_hyperbolic_range_eV": 0.0, "absorption_of_a_small_sphere_in_water_um2_per_um3": {"400 to 700 nm": 11, "700 to 1350 nm": 5.4}, "mean_interband_ε2_from_800_to_2500_nm": 40}, "structure": {"cell": {"a": 4.128, "c": 8.184}, "sites": [["Ce", "1a", 0, 0, 0], ["Pd", "1c", 0.5, 0.5, 0], ["Pd", "1d", 0.5, 0.5, 0.5], ["Pd", "4i", 0, 0.5, 0.2458], ["Bi", "1b", 0, 0, 0.5]], "relaxed_in": "r²SCAN", "starting_structure": "a calculated one from the Alexandria database"}, "ground_state": {"method": "r²SCAN", "program": "dft", "energy_above_hull_meV_per_atom": 21, "magnetic_order": "none"}, "notes_on_the_results": {"notes": ["The free electrons' plasma energy is 3.02 eV (3.4 across c and 1.9 along c). The plasmon is given for light polarised across c, where the crystal conducts best. That polarisation's ε₁ first rises through zero at 0.56 eV, but with an ε₂ of 62 that is too damped to count as a plasmon. The lowest zero that is sharp, or has little loss, is the plasmon at 21.34 eV.", "For light polarised across c, the ε₂ of the transitions between bands is already over 1 at 0.3 eV, the lowest energy that is looked at, so no onset is given. A clear window, in which it stays under 1 just above the plasmon, is looked for only where the plasmon lies under 5 eV.", "At 633 nm, depending on the polarisation, it reflects 48% across c and 52% along c, a contrast of 4 points.", "The absorption of a small sphere of it in water has no strong, clear peak between 0.5 and 5 eV, but rises to 58 μm² per μm³ by 5 eV. The sphere's plasmon needs ε₁ near −3.5 and a small ε₂.", "From 0.71 eV to 1.59 eV, ε₁ is negative for one polarisation and positive for another, and that is the widest of several such stretches. But to count as hyperbolic it has to be larger in size than ε₂ in both, and no such range is 0.05 eV wide. Within that stretch it comes nearest at 1.44 eV, where ε is −3.9 + 23i across c and 10 + 26i along c.", "The remaining notes are on the crystal's structure and ground state.", "The crystal lies 21 meV per atom above another structure of this formula, one from our own calculations in space group I4/mmm.", "Spin–orbit coupling takes the ground state's density of states at the Fermi level from 0.48 to 0.61 per eV per atom."]}, "run_times": {"this_property": ["r²SCAN single point with independent-particle optics (8 atoms, 432 k-points, 153 bands, k·p interpolation between the k-points): 2.6 min on 4 vCPUs (Intel Xeon)."]}}